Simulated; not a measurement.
{"formula": "In6I3BrCl2", "space_group": "C2/m", "property": "relaxed structure and formation energy", "method": {"name": "r²SCAN+rVV10", "program": "our DFT code"}, "notes": ["The values with spin–orbit coupling rest on a further run, with no atom moved. All the others leave it out. In our tests on six compounds, our DFT code and VASP differed by 0.01 eV per atom on average in the coupling's effect on the formation energy.", "The hull is built from a list of measured and predicted phases of these elements, in the same method. Most of those were relaxed by a learned potential and then loosely by DFT, which in a few left the potential's cell as it was.", "A label such as In1 counts that element's sites, in the structure's order.", "Our list of phases has no other structure of this formula, so none was compared."], "caution": "Some of these results are doubtful; see the notes after them.", "values": {"formation_energy_eV_per_atom": -0.67, "energy_above_hull_meV_per_atom": 51, "cohesive_energy_eV_per_atom": 2.7, "band_gap_eV": 1.08, "gap_is_direct": false, "least_direct_gap_eV": 1.52, "density_g_per_cm3": 4.96, "volume_Å3_per_atom": 34.07, "magnetic_order": "none", "formation_energy_with_spin_orbit_eV_per_atom": -0.659, "band_gap_with_spin_orbit_eV": 1.05, "least_direct_gap_with_spin_orbit_eV": 1.47, "dimensions_of_bonding": 3, "is_polar": false, "nearest_neighbours_Å": {"In–Cl": 2.85, "In–Br": 2.98, "In–I": 3.17}, "neighbours": {"In1": "1 Br at 2.98 Å, 3 I (2 at 3.17 and 1 at 3.67 Å) and 2 In at 3.34 Å [InBrI₃, all to one side, with angles of 79, 83, 90 and 155°]", "In2": "3 Cl (2 at 2.85 and 1 at 2.89 Å), 2 In at 3.34 Å and 2 I at 3.65 Å [2 more I at 4.20 to 4.26 Å]", "In3": "1 Cl at 3.08 Å, 3 I (2 at 3.31 and 1 at 3.43 Å) and 2 Br at 3.43 Å", "I1": "4 In at 3.31 Å", "I2": "6 In at 3.17 to 3.67 Å", "Br": "6 In (2 at 2.98 and 4 at 3.43 Å, the nearest two 180° apart)", "Cl": "4 In (2 at 2.85, 1 at 2.89 and 1 at 3.08 Å)"}, "lowest_mixture_of_other_formulas": [{"formula": "InI", "space_group": "Cmcm", "share_of_atoms": 0.5, "formation_energy_eV_per_atom": -0.522, "structure_is_from": "the Materials Project"}, {"formula": "In7Cl9", "space_group": "Pa-3", "share_of_atoms": 0.296, "formation_energy_eV_per_atom": -1.137, "structure_is_from": "the Materials Project"}, {"formula": "InBr", "space_group": "Cmcm", "share_of_atoms": 0.167, "formation_energy_eV_per_atom": -0.741, "structure_is_from": "the Materials Project"}, {"formula": "In", "share_of_atoms": 0.037}], "energy_above_that_mixture_meV_per_atom": 51}, "structure": {"cell": {"a": 19.323, "b": 4.477, "c": 9.856, "beta": 106.46}, "sites": [["In", "4i", 0.1597, 0, 0.6235], ["In", "4i", 0.2282, 0, 0.1782], ["In", "4i", 0.4713, 0, 0.226], ["I", "2a", 0, 0, 0], ["I", "4i", 0.347, 0, 0.6076], ["Br", "2c", 0, 0, 0.5], ["Cl", "4i", 0.3241, 0, -0.0003]], "relaxed_in": "r²SCAN+rVV10", "before_relaxation": {"source": "a calculated one from the Alexandria database", "space_group": "C2/m", "cell": {"a": 20.795, "b": 4.797, "c": 9.539, "beta": 102.8}, "sites": [["In", "4i", 0.1645, 0, 0.6015], ["In", "4i", 0.1732, 0, 0.0684], ["In", "4i", 0.4919, 0, 0.2569], ["I", "2a", 0, 0, 0], ["I", "4i", 0.3357, 0, 0.6675], ["Br", "2c", 0, 0, 0.5], ["Cl", "4i", 0.3305, 0, 0.1658]]}}, "notes_on_the_results": {"notes": ["DFT reaches this structure both by itself and after a learned potential has taken the relaxation's first steps. No distortion of lower symmetry was looked for, except any that an order of spins or orbitals brings, so the crystal may be unstable against one.", "The crystal's relaxation moved far from the starting structure.", "Through its 3 I and 1 Br, In1 shares edges with 5 In, and corners with 10 In (In–I/Br–In 54 to 180°). Through its 2 I and 3 Cl, In2 shares edges with 5 In, and corners with 9 In (In–I/Cl–In 54 to 155°). Through its 3 I, 2 Br and 1 Cl, In3 shares edges with 6 In, and corners with 12 In (In–Br/Cl/I–In 76 to 180°).", "The formation energy is relative to fcc In, solid I₂, solid Br₂ and Cl₂ molecules.", "No moments survive from a start with parallel spins.", "The band gap is indirect, from the zone-boundary point k = (1, 0, 0) to a point near k = (0.23, 0.36, 0.1). The least direct gap lies at Γ. Here k is in the reciprocal axes of the conventional cell.", "At its size, the gap in r²SCAN+rVV10 is typically 20 to 40% too narrow, by our tests, and can be under half the real one."], "on_the_method": {"known_error": "On compounds with a large volume per atom in our tests, it missed measured formation enthalpies by 0.06 eV per atom and volumes by 1.7% on average. Its competing phases and elements may have used any of our builds. Put on one zero, their energies agreed within 0.13 meV per atom in nine of ten, but about one magnetic run in fifty ended in another state."}}, "run_times": {"relaxation_and_ground_state": ["The learned potential PET-MAD, first guess at the structure, which DFT may not use (12 atoms): 18 s on 4 vCPUs (AMD EPYC).", "Our DFT code, r²SCAN+rVV10 single point, 3 runs (12 atoms): from 13 s (15 k-points) to 30 s (25 k-points, spin-polarised) on 4 vCPUs (Intel Xeon), summing to 71 s.", "Our DFT code, r²SCAN+rVV10 relaxation, 3 runs (12 atoms): from 16 s (96 k-points, 2 steps) to 24 s (15 k-points, 10 steps) on 16 vCPUs (Intel Xeon), summing to 60 s.", "Our DFT code, r²SCAN+rVV10 relaxation, 2 runs (12 atoms): 23 s (15 k-points, 5 steps) and 74 s (16 k-points, 14 steps) on 4 vCPUs (Intel Xeon).", "Our DFT code, r²SCAN+rVV10 single point with band energies, 3 runs (12 atoms, 24 k-points): from 5 s (bands at 30 k-points) to 20 s (bands at 75 k-points) on 16 vCPUs, summing to 35 s.", "Our DFT code, r²SCAN+rVV10+SOC single point with band energies (12 atoms, 15 k-points, bands at 12 k-points): 23 s on 16 vCPUs (Intel Xeon).", "Together these used 44 vCPU-minutes."]}}